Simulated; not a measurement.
{"formula": "Ag2TiSiO5", "space_group": "P4/nmm", "property": "spin–orbit splittings at the band edges", "method": {"name": "r²SCAN with spin–orbit coupling", "program": "dft", "known_error": "In our tests on 11 semiconductors with no atom heavier than tellurium, r²SCAN's split-off energies were typically 5% under the measured ones (in Carrier and Wei, arXiv:cond-mat/0403409), while its gaps are usually too narrow, and its spin splittings have had only one test against measurement (Sakano et al., arXiv:1205.3005)."}, "notes": ["The bands, and so the gap, were made self-consistent with spin–orbit coupling, with no atom moved.", "The crystal has an inversion, which with time reversal keeps every level twofold, so no band's spins are split.", "The remaining notes are on the crystal's structure and ground state.", "r²SCAN puts Cu's and Ag's filled d levels too high, so such a compound's gap is typically 0.8 to 1.5 eV too narrow, and can close."], "structure": {"origin_choice": 2, "cell": {"a": 6.473, "c": 5.462}, "sites": [["Ag", "4d", 0, 0, 0], ["Ti", "2c", 0.25, 0.25, 0.437], ["Si", "2b", 0.75, 0.25, 0.5], ["O", "2c", 0.25, 0.25, 0.7475], ["O", "8i", 0.25, 0.5427, 0.3303]], "relaxed_in": "r²SCAN", "starting_structure": "a calculated one from the Alexandria database"}, "values": {"r²SCAN_gap_without_the_coupling_eV": 1.85, "r²SCAN_gap_with_the_coupling_eV": 1.84, "valence_top_at": "Γ", "conduction_bottom_at": "Γ", "valence_spin_splitting_meV": 0, "valence_spin_splitting_coefficient_α_eV_Å": 0, "conduction_spin_splitting_meV": 0, "conduction_spin_splitting_coefficient_α_eV_Å": 0}, "ground_state": {"method": "r²SCAN", "program": "dft", "energy_above_hull_meV_per_atom": 37, "magnetic_order": "none"}, "notes_on_the_results": {"notes": ["Without the coupling, neither edge is a threefold level that lies clear of the other bands, so no split-off energy is given."]}, "run_times": {"this_property": ["r²SCAN+SOC single point with band energies (18 atoms, 48 k-points, with a search for the band edges over many further k-points): 11 s on 16 vCPUs (AMD EPYC)."]}}